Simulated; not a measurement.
{"material": "amorphous Sn₆₅Zn₃₅ oxide", "nominal_atomic_percent": {"O": 62.26, "Sn": 24.53, "Zn": 13.21}, "how_its_cells_were_made": "The learned potential PET-MAD-S 1.6 cooled 6 melts of about 98 atoms (starting temperature 3200 to 4000 K) at 72 to 210 K/ps, with its pressure corrected to DFT's, to 45% of their starting temperature, and then to 300 K in a few ps. VASP, in r²SCAN+rVV10 without spin, then relaxed each glass's atoms and volume at 0 K. Springs kept the hot anions from pairing. So fast a quench leaves more disorder than a real glass has, and the composition may really crystallise or unmix.", "cell": "Number 4 of 6. One cell's values scatter about the glass's.", "atoms_in_the_cell": {"O": 61, "Sn": 24, "Zn": 13}, "structure": {"method": "A learned potential's quench, last relaxed in r²SCAN+rVV10 by our DFT code.", "cubic_cell_side_angstrom": 10.669, "positions_angstrom": {"O": [[6.06, 1.8, 6.21], [3.21, 6.21, 1.53], [9.93, 4.96, 6.93], [7.38, 4.04, 5.88], [4.0, 4.54, 6.06], [8.43, 9.03, 2.27], [6.59, 4.02, 8.76], [5.82, 4.95, 3.79], [10.23, 6.99, 8.69], [10.05, 7.35, 3.72], [4.33, 3.0, 8.19], [2.14, 8.21, 9.7], [7.31, 7.03, 9.48], [1.46, 5.09, 5.16], [7.95, 0.0, 4.6], [6.07, 6.07, 6.82], [1.38, 10.18, 6.92], [2.11, 5.33, 7.77], [9.87, 1.39, 9.58], [4.17, 0.92, 0.6], [0.84, 2.87, 0.7], [4.59, 9.0, 9.42], [8.81, 7.53, 5.99], [2.81, 3.43, 2.64], [3.84, 7.91, 7.06], [9.36, 6.82, 0.69], [5.41, 10.1, 5.39], [4.15, 1.41, 3.91], [10.44, 9.93, 4.04], [4.47, 6.27, 9.42], [1.02, 2.92, 8.27], [3.09, 3.53, 10.47], [9.37, 9.98, 8.07], [8.98, 5.19, 4.4], [0.93, 8.19, 1.71], [2.86, 9.7, 4.16], [6.71, 7.72, 4.36], [8.84, 3.93, 1.78], [3.67, 7.01, 4.26], [10.07, 9.52, 0.03], [7.16, 2.24, 3.18], [7.78, 1.53, 0.36], [9.68, 1.6, 6.5], [9.42, 4.13, 9.75], [6.78, 8.93, 7.57], [5.92, 3.84, 0.66], [5.83, 10.47, 2.59], [3.54, 8.91, 1.64], [2.16, 2.28, 5.66], [1.26, 7.53, 5.96], [3.92, 0.22, 7.4], [7.15, 9.51, 0.06], [5.57, 7.31, 1.22], [1.8, 0.47, 1.76], [1.09, 5.71, 10.43], [0.7, 5.04, 2.61], [9.62, 0.97, 1.97], [6.58, 0.75, 8.97], [10.31, 2.8, 4.2], [7.56, 6.07, 2.26], [1.84, 0.44, 9.27]], "Sn": [[0.3, 7.66, 10.45], [0.21, 0.93, 7.89], [1.47, 3.42, 4.04], [10.42, 6.29, 5.48], [5.63, 7.43, 8.24], [9.57, 2.56, 0.55], [5.91, 0.04, 7.23], [7.16, 5.9, 5.09], [2.91, 6.32, 6.08], [6.89, 4.01, 2.34], [8.49, 10.61, 9.73], [7.5, 7.69, 0.91], [5.76, 3.77, 6.94], [9.56, 5.78, 2.45], [2.03, 4.58, 1.16], [2.35, 1.65, 0.11], [3.84, 7.61, 0.16], [0.27, 4.96, 8.68], [8.53, 8.75, 4.26], [2.79, 9.49, 8.26], [0.05, 9.99, 1.95], [3.74, 0.04, 2.47], [6.11, 0.99, 4.28], [2.65, 3.43, 7.23]], "Zn": [[7.94, 5.25, 9.41], [4.7, 4.4, 9.85], [5.46, 10.44, 10.47], [6.52, 2.51, 9.97], [9.26, 3.4, 5.89], [8.81, 8.13, 7.85], [7.67, 0.34, 2.02], [1.21, 9.3, 5.17], [3.26, 0.6, 5.5], [4.85, 6.24, 2.74], [9.65, 1.04, 4.55], [2.43, 7.83, 2.9], [4.84, 8.45, 4.79]]}}, "density": {"method": "The volume that VASP's r²SCAN+rVV10 gave after the learned potential's quench.", "known_error": "It was 4% from the measured density (root mean square) in 45 oxide glasses and dense films.", "g_per_cm3": 6.39}, "thermal_conductivity": {"method": "Calculated by the harmonic theory of Allen and Feldman, in r²SCAN+rVV10 without spin, by our plane-wave PAW DFT code. That relaxed the cell's atoms again at its volume, to 0.003 eV/Å, and found its force constants by perturbation theory, at 500 eV and Γ. They were interpolated to 4×4×4 wavevectors, with the long-ranged forces of the Born charges. A mode's diffusivity sums its couplings to the others by the heat flux, and we gave that sum's delta function a Gaussian's standard deviation of 1 meV, which is four spacings of the lower half of the modes. The modes have Bose–Einstein statistics, and the structure is frozen at every temperature. Anharmonicity, the long free paths of sound waves, any electrons' heat and a film's interfaces are left out.", "known_error": "It usually reads low, and it failed its check on films. For about 55 bulk oxide glasses at room temperature, it gave a median 0.8 of the measured value, and 0.65 to 1.1 for eight in ten. About a quarter of those were measured as diffusivities, which we multiplied by our own heat capacities. For 19 oxide and nitride films the median was 0.8 too, but that range was 0.5 to 1.6, and it predicted the changes between one laboratory's films no better than assuming none. In–Zn and In–Ga–Zn oxides read 0.45 to 0.75, and no oxide of Hf or Zr could be checked. Other temperatures are nearly unchecked, and the cold values can be much lower still, as Si₃N₄'s was at 100 K.", "at_300_k_w_per_m_k": 0.838, "along_x_y_and_z_at_300_k_w_per_m_k": [0.839, 0.846, 0.83], "by_temperature_w_per_m_k": {"100 K": 0.458, "150 K": 0.61, "200 K": 0.715, "250 K": 0.787, "300 K": 0.838, "400 K": 0.901, "500 K": 0.935, "600 K": 0.955}}, "dielectric_response": {"method": "Perturbation theory in r²SCAN+rVV10 by our DFT code, on a shifted 2×2×2 mesh, with the ions' part from the harmonic modes at Γ. One soft mode can dominate that part in a cell.", "known_error": "These weren't themselves checked against measurements. In 356 oxide cells both constants were a median 2% above those of a method in VASP, whose static constant erred by about 25% against measured oxides. That one was 1.6 to 1.8 times too high for five of nine films with much La or Zr, and only 0.4 to 0.6 of the four highest measured constants, those of Nb₂O₅, SrTa₂O₆, LaLuO₃ and a bismuth borate.", "electronic_dielectric_constant": 4.28, "static_dielectric_constant": 14.7, "mean_born_charges_e": {"O": -2.07, "Sn": 4.04, "Zn": 2.24}}, "notes_on_the_results": {"remarks": ["1 of the 6 melts showed Bragg peaks at first, and ended amorphous only when cooled again, faster."]}, "run_times": ["r²SCAN+rVV10 relaxation, perturbation theory with a field and Allen–Feldman sums in our DFT code (98 atoms): 672 s on 16 vCPUs (AMD EPYC)."]}